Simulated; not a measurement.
{"formula": "SrMoO4", "space_group": "P2_1/c", "property": "relaxed structure and formation energy", "method": {"name": "r²SCAN", "program": "dft", "known_error": "On oxides and halides in our tests, it missed measured formation enthalpies by 0.07 eV per atom and volumes by 1% on average. Its competing phases and elements may have used one too. Put on one zero, their energies agreed within 0.13 meV per atom in nine of ten, but about one magnetic run in fifty ended in another state."}, "notes": ["A learned potential took the relaxation's first steps, and DFT finished it. No distortion of lower symmetry was looked for, except any that an order of spins or orbitals brings, so the crystal may be unstable against one.", "The hull is built from a list of measured and predicted phases of these elements, in the same method. Most of those were relaxed by a learned potential and then loosely by DFT, which in a few left the potential's cell as it was.", "In our tests the cohesive energies of 22 transition metals missed by 0.4 eV per atom on average, and a compound carries its elements' errors in proportion.", "A label such as O1 counts that element's sites, in the structure's order.", "The formation energy is relative to fcc Sr (ferromagnetic in r²SCAN, unlike the real metal; the moments lower that metal by about 8 meV per Sr atom), bcc Mo and O₂ molecules.", "In a wide-gap oxide of Ti, V, Nb, Ta, Mo or W, the gap in r²SCAN is typically 0 to 15% below the measured edge of absorption, by our tests."], "values": {"formation_energy_eV_per_atom": -2.719, "energy_above_hull_meV_per_atom": 53, "cohesive_energy_eV_per_atom": 5.85, "band_gap_eV": 4.65, "gap_is_direct": false, "least_direct_gap_eV": 4.68, "density_g_per_cm3": 4.41, "volume_Å3_per_atom": 15.55, "magnetic_order": "none", "dimensions_of_bonding": 3, "is_polar": false, "nearest_neighbours_Å": {"Mo–O": 1.76, "Sr–O": 2.56}, "neighbours": {"Sr": "9 O (8 at 2.56 to 2.82 and 1 at 3.19 Å) [1 more O at 3.45 Å]", "Mo": "4 O (2 at 1.76, 1 at 1.77 and 1 at 1.78 Å) [MoO₄ tetrahedron, angles 103 to 115°]", "O1": "1 Mo at 1.77 Å and 3 Sr (1 at 2.59, 1 at 2.69 and 1 at 3.19 Å)", "O2": "1 Mo at 1.78 Å and 2 Sr at 2.61 and 2.69 Å", "O3": "1 Mo at 1.76 Å and 2 Sr at 2.56 and 2.82 Å", "O4": "1 Mo at 1.76 Å and 2 Sr at 2.58 and 2.69 Å"}, "shortest_distances_of_other_pairs_Å": {"Sr–Mo": 3.48}, "lowest_mixture_of_other_formulas": [{"formula": "Sr3MoO6", "space_group": "P1", "share_of_atoms": 0.556, "formation_energy_eV_per_atom": -2.873, "structure_is_by_analogy": true}, {"formula": "MoO3", "space_group": "P2_1/c", "share_of_atoms": 0.444, "formation_energy_eV_per_atom": -2.069, "structure_is_from": "the Materials Project"}], "energy_above_that_mixture_meV_per_atom": -203}, "measured": ["Measured on SrMoO4 (I41/a): density 4.662 g/cm³ (298 K).", "Measured on SrMoO4 (I41/a): formation enthalpy -2.67 eV/atom (298 K).", "Measured on SrMoO4 (I41/a): formation enthalpy -1544 kJ/mol, or -2.667 eV/atom.", "Measured on SrMoO4 (I41/a): formation enthalpy -369.8 kcal/mol (298 K).", "Measured on SrMoO4 (I41/a): volume 14.55 Å³/atom (diffraction).", "Measured on SrMoO4 (I41/a): volume 14.64 Å³/atom (298 K, diffraction)."], "structure": {"cell": {"a": 7.088, "b": 7.521, "c": 8.726, "beta": 126.66}, "sites": [["Sr", "4e", 0.1727, 0.1522, 0.2731], ["Mo", "4e", 0.3152, 0.6653, 0.1965], ["O", "4e", 0.1239, 0.6498, 0.6116], ["O", "4e", 0.1845, 0.0025, 0.7486], ["O", "4e", 0.3373, 0.6043, 0.0128], ["O", "4e", 0.392, 0.2188, 0.113]], "relaxed_in": "r²SCAN", "before_relaxation": {"source": "a guess, made by putting other elements into another crystal's structure, and relaxing or resizing it with learned potentials", "space_group": "P2_1/c", "cell": {"a": 7.102, "b": 7.499, "c": 8.78, "beta": 127.13}, "sites": [["Sr", "4e", 0.1753, 0.1489, 0.2724], ["Mo", "4e", 0.3134, 0.6619, 0.1963], ["O", "4e", 0.1219, 0.6521, 0.6109], ["O", "4e", 0.1806, 0.0072, 0.7448], ["O", "4e", 0.3414, 0.6028, 0.0166], ["O", "4e", 0.394, 0.2136, 0.1091]]}}, "notes_on_the_results": {"notes": ["Through its 9 O, Sr shares edges with 6 Sr and 2 Mo, and corners with 5 Mo. Through its 4 O, Mo shares edges with 2 Sr, and corners with 5 Sr.", "The crystal lies 53 meV per atom above another structure of this formula, one from the Materials Project in space group I4_1/a. That structure has a formation energy of −2.772 eV per atom and 14.6 Å³ per atom, and is listed with 12 atoms in its primitive cell. On its own mesh of k-points, that structure's gap is 4.2 eV in r²SCAN. The Materials Project or the COD lists a sample in that space group.", "The MoO₃ in the mixture lies 28 meV per atom below a measured form, which is in space group Pnma (COD 9014987).", "The relaxed crystal is itself among the listed phases, one built by analogy with a form of SrCrO₄.", "No moments survive from a start with parallel spins.", "The band gap is indirect, from the zone-boundary point k = (0.5, 0, 0) to a point near k = (0.07, 0, 0.27). The least direct gap lies at a point near k = (0.09, 0.28, 0.21). Here k is in the reciprocal axes of the conventional cell."]}, "run_times": {"relaxation_and_ground_state": ["The learned potential PET-MAD, first guess at the structure, which DFT may not use (24 atoms): 15 s on 4 vCPUs (Intel Xeon).", "r²SCAN single point, 2 runs (24 atoms): 8 s (30 k-points, spin-polarised) and 9 s (120 k-points) on 16 vCPUs (AMD EPYC).", "r²SCAN relaxation (24 atoms, 30 k-points, 5 steps): 7 s on 16 vCPUs (AMD EPYC).", "r²SCAN single point with band energies, 2 runs (24 atoms, 30 k-points): 9 s (bands at 40 k-points) and 16 s (bands at 88 k-points) on 16 vCPUs (AMD EPYC).", "Together these used 14 vCPU-minutes."]}}